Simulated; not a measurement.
{"formula": "CaYZn10", "space_group": "Pmmm", "property": "relaxed structure and formation energy", "method": {"name": "r²SCAN", "program": "dft", "known_error": "On alloys and other crystals with few anions or none in our tests, it missed measured formation enthalpies by 0.05 eV per atom and volumes by 1.5% on average. Its competing phases and elements may have used any of our builds. Put on one zero, their energies agreed within 0.13 meV per atom in nine of ten, but about one magnetic run in fifty ended in another state."}, "notes": ["A learned potential took the relaxation's first steps, and DFT finished it. No distortion of lower symmetry was looked for, except any that an order of spins or orbitals brings, so the crystal may be unstable against one.", "The hull is built from a list of measured and predicted phases of these elements, in the same method. Most of those were relaxed by a learned potential and then loosely by DFT, which in a few left the potential's cell as it was.", "In our tests the cohesive energies of 22 transition metals missed by 0.4 eV per atom on average, and a compound carries its elements' errors in proportion.", "The states at the Fermi level are averaged over about 0.1 eV.", "A label such as Zn1 counts that element's sites, in the structure's order.", "The formation energy is relative to fcc Ca, hcp Y (ferromagnetic in r²SCAN, unlike the real metal; the moments lower that metal by about 40 meV per Y atom) and hcp Zn.", "Our list of phases has no other structure of this formula, so none was compared."], "values": {"formation_energy_eV_per_atom": -0.309, "energy_above_hull_meV_per_atom": 0, "cohesive_energy_eV_per_atom": 2.05, "band_gap_eV": 0.0, "states_at_fermi_level_per_eV_per_atom": 0.3, "unenhanced_sommerfeld_coefficient_mJ_per_K2_per_mol_of_atoms": 0.7, "density_g_per_cm3": 6.46, "volume_Å3_per_atom": 16.77, "magnetic_order": "none", "dimensions_of_bonding": 3, "is_polar": false, "nearest_neighbours_Å": {"Zn–Zn": 2.57, "Ca–Zn": 3.04, "Y–Zn": 3.06}, "neighbours": {"Ca": "18 Zn at 3.04 to 3.41 Å", "Y": "18 Zn (6 at 3.06, 8 at 3.32 and 4 at 3.36 Å)", "Zn1": "8 Zn (4 at 2.59 and 4 at 2.61 Å) and 4 Y at 3.36 Å [icosahedron]", "Zn2": "8 Zn (4 at 2.57 and 4 at 2.68 Å) and 4 Ca at 3.36 Å [icosahedron]", "Zn3": "9 Zn (6 at 2.57 to 2.59 and 3 at 3.05 to 3.08 Å), 1 Ca at 3.04 Å and 2 Y at 3.06 Å", "Zn4": "9 Zn (6 at 2.57 to 2.58 and 3 at 3.03 to 3.05 Å), 2 Ca at 3.05 Å and 1 Y at 3.06 Å", "Zn5": "8 Zn at 2.57 to 2.69 Å, 2 Y at 3.32 Å and 2 Ca at 3.41 Å [icosahedron]"}, "lowest_mixture_of_other_formulas": [{"formula": "CaZn5", "space_group": "P6/mmm", "share_of_atoms": 0.5, "formation_energy_eV_per_atom": -0.263, "structure_is_from": "the Materials Project"}, {"formula": "YZn5", "space_group": "P6/mmm", "share_of_atoms": 0.5, "formation_energy_eV_per_atom": -0.345, "structure_is_from": "the Materials Project"}], "energy_above_that_mixture_meV_per_atom": -5}, "structure": {"cell": {"a": 4.155, "b": 5.29, "c": 9.158}, "sites": [["Ca", "1a", 0, 0, 0], ["Y", "1g", 0, 0.5, 0.5], ["Zn", "1d", 0.5, 0, 0.5], ["Zn", "1f", 0.5, 0.5, 0], ["Zn", "2q", 0, 0, 0.3316], ["Zn", "2r", 0, 0.5, 0.1656], ["Zn", "4v", 0.5, 0.2545, 0.2556]], "relaxed_in": "r²SCAN", "before_relaxation": {"source": "a calculated one from the Alexandria database", "space_group": "Pmmm", "cell": {"a": 4.244, "b": 5.345, "c": 9.237}, "sites": [["Ca", "1a", 0, 0, 0], ["Y", "1g", 0, 0.5, 0.5], ["Zn", "1d", 0.5, 0, 0.5], ["Zn", "1f", 0.5, 0.5, 0], ["Zn", "2q", 0, 0, 0.3324], ["Zn", "2r", 0, 0.5, 0.1655], ["Zn", "4v", 0.5, 0.2551, 0.2572]]}}, "notes_on_the_results": {"notes": ["The relaxed crystal is itself among the listed phases, one from Alexandria.", "No lower state came from starting with parallel spins."]}, "run_times": {"relaxation_and_ground_state": ["The learned potential PET-MAD, first guess at the structure, which DFT may not use (12 atoms): 8 s on 4 vCPUs (Intel Xeon).", "r²SCAN single point, 5 runs (12 atoms): from 12 s (168 k-points, light settings) to 26 s (432 k-points) on 4 vCPUs (AMD EPYC), summing to 91 s.", "r²SCAN relaxation, 2 runs (12 atoms): 10 s (180 k-points, 5 steps) and 17 s (432 k-points, 4 steps) on 16 vCPUs (AMD EPYC).", "r²SCAN single point with band energies (12 atoms, 210 k-points, bands at 210 k-points): 13 s on 16 vCPUs (AMD EPYC).", "Together these used 17 vCPU-minutes."]}}